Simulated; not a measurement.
{"formula": "CsCu2MoBr8", "space_group": "C2/m", "property": "band gap", "method": {"name": "HSE06, without phonons or spin–orbit coupling", "program": "dft", "known_error": "In our tests on 44 magnetic insulators of 3d metals, HSE06 missed the measured gap, mostly an edge of absorption, by 0.7 eV on average, and was usually too wide."}, "notes": ["The least direct gap is taken within one spin.", "An atomic sphere holds only a third to three quarters of a 4d or 5d ion's spin.", "Coordinates of k are in the reciprocal axes of the conventional cell.", "The remaining notes are on the crystal's structure and ground state.", "r²SCAN binds monovalent Cu in halides too weakly against divalent Cu and the metal, by 0.3 to 0.5 eV for each Cu atom in our tests against measurement. So it makes the real CuCl, CuBr and CuI unstable, and halides with less Cu too stable.", "r²SCAN+U+rVV10 can choose the wrong magnetic order, or give one to a crystal that really has none."], "caution": "The crystal's structure or ground state is in some doubt; see the notes after the results.", "values": {"band_gap_eV": 0.48, "gap_type": "indirect", "valence_top_at": "zone-boundary point k = (1, 0, 0)", "conduction_bottom_at": "zone-boundary point k = (0, 0, 0.5)", "least_direct_gap_eV": 0.67, "least_direct_gap_at": "zone-boundary point k = (1, 0, −0.5)", "sizes_of_the_largest_moments_within_atomic_spheres_μB": {"Mo": 2.14, "Cu": 0.56}}, "structure": {"cell": {"a": 10.311, "b": 7.33, "c": 10.016, "beta": 98.11}, "sites": [["Cs", "2a", 0, 0, 0], ["Cu", "4i", 0.365, 0, 0.7026], ["Mo", "2c", 0, 0, 0.5], ["Br", "4i", 0.2496, 0, 0.4847], ["Br", "4i", 0.3346, 0, 0.9246], ["Br", "8j", 0.0251, 0.2451, 0.6915]], "relaxed_in": "r²SCAN+U+rVV10 (U = 2.7 eV on Mo)", "starting_structure": "a calculated one from the Alexandria database"}, "ground_state": {"method": "r²SCAN+U+rVV10", "program": "dft", "energy_above_hull_meV_per_atom": 105, "band_gap_eV": 0.0, "magnetic_order": "ferrimagnetic"}, "notes_on_the_results": {"notes": ["Both edges belong to the majority spin.", "The remaining notes are on the crystal's structure and ground state.", "The crystal comes out as a metal with its U, which suits insulators: a U favours moments, and an order of charges or orbitals that would open a gap can be missed."]}, "run_times": {"this_property": ["HSE06 single point with band energies, 2 runs (12 atoms, 48 k-points, spin-polarised): 1.9 min (bands at 5 k-points) and 1.9 min (bands at 7 k-points) on 16 vCPUs (Intel Xeon).", "HSE06 single point with band energies (12 atoms, 48 k-points, bands at 7 k-points, spin-polarised): 58 s on 32 vCPUs (Intel Xeon).", "PBEsol+U single point, 6 runs (12 atoms, 9 k-points, spin-polarised): 9 to 13 s each on 4 vCPUs (Intel Xeon), summing to 69 s.", "PBEsol+U search for the lowest filling of the orbitals (12 atoms, 9 k-points, spin-polarised, light settings): 14 s on 4 vCPUs (Intel Xeon).", "Together these used 97 vCPU-minutes."]}}